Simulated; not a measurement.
{"reaction": "CoCl2(NMe3) → CoCl2 + NMe3", "what": "Loss of NMe3 from dichloro(trimethylamine)cobalt as a neutral molecule, in the gas", "ligands": {"NMe3": "trimethylamine"}, "about": "Each species is calculated as one uncharged molecule in vacuum, in its lowest form found, whatever its form in a real solid, liquid or vapour. Molecules are chosen to fill series, and some have never been made.", "series": ["Loss of NMe3 from MCl2(NMe3) as a neutral molecule, in the gas", "Loss of L from CoCl2L as a neutral molecule, in the gas"], "method": {"program": "The DFT code, in Gaussian basis sets, with all electrons and scalar relativity (X2C).", "structures": "Shapes, conformers and spins were searched with the learned potential OrbMol-v2. The lowest few of each spin were then relaxed in PBE0-D3(BJ), which also gave the harmonic vibrations. That used x2c-TZVPPall on C and H, and the energies' basis on other atoms.", "energies": "Single points on those structures, each with a search for lower electronic states, in x2c-TZVPPall (quadruple zeta from K on) with added diffuse functions, and with no counterpoise correction. Open shells are unrestricted, and so is a singlet where that lowers it. Each species has the spin that is lowest in ωB97M-V, which is the main method. ωB97M(2) is a double hybrid. Its second-order term can fail badly for a partly filled d shell, above all in the first row.", "CCSD(T)": "On restricted Hartree–Fock orbitals, in x2c-TZVPPall, plus MP2's change on going to x2c-QZVPPall with added diffuse functions. Hf to Hg instead have cc-pwCVTZ-PP and cc-pwCVQZ-PP, with core potentials. The valence is correlated, with any shells just under it, and the rest is frozen. It isn't extrapolated to a complete basis.", "thermal_terms": "An ideal gas at 1 bar, of rigid rotors with PBE0-D3(BJ)'s unscaled harmonic vibrations. The entropy of modes under about 100 cm⁻¹ is damped by Grimme's formula. Only one conformer counts, so entropies and free energies of floppy molecules are rough. All the methods share these terms, and the spin–orbit shift.", "charges_and_bond_orders": "Intrinsic charges and spin populations come from the DFT code's own form of intrinsic atomic orbitals, and bond orders are Wiberg–Mayer indices in similar orbitals.", "spin_orbit_coupling": "Only degenerate radicals' first-order lowering is counted, from their PBE0 orbitals, or for a free atom from the DFT code's built-in PBE atom."}, "check_against_measurements": "On 25 measured binding enthalpies of neutral ligands (mostly CO on transition metals, and amines and ethers on group 13), ωB97M-V is off by a mean of 13 kJ/mol (12%), and misses the marks that were set beforehand. Its changes between like molecules are 52% off, and 23 of the 27 clear ones have the right sign. The other methods' mean errors are PBE0-D3(BJ) 14% (a miss), r²SCAN-D4 17% (a miss), ωB97M(2) 27% (a miss), CCSD(T) 9.9% on 18. CCSD(T)'s leaves out 2 cases with a free Cu atom or opposed spins, withheld by a rule made after this check showed that such values can be far off.", "check_of_the_search": "Of 139 random reactions that were searched again, with 2.5 times the effort and other random starts, 0 of 263 species and 2 of 32 saddles came out over 4 kJ/mol lower. The largest fall in a barrier was 41 kJ/mol (13%). The reaction enthalpies moved by a mean of 0.1 kJ/mol (0.04%). That leaves out 1 whose repeat hadn't ended.", "products_less_reactants": {"enthalpy_at_298_K_kJ_per_mol": {"ωB97M-V": 119.5, "PBE0-D3(BJ)": 119.6, "r²SCAN-D4": 122.2, "ωB97M(2)": 126.5, "CCSD(T)": 138.4}, "agreement": "The 5 values agree on its sign. They span 19 kJ/mol, or 16% of ωB97M-V's.", "its_parts_kJ_per_mol": {"ωB97M-V electronic energy": 132.3, "spin–orbit shift": -6.2, "PBE0-D3(BJ) zero-point energy": -7.9, "heating to 298 K": 1.3}, "PBE0-D3(BJ)_entropy_at_298_K_J_per_mol_K": 136, "ωB97M-V_Gibbs_energy_at_1_bar_kJ_per_mol": {"298 K": 79, "500 K": 50, "700 K": 21}, "D3(BJ)_dispersion's_part_of_PBE0's_value_kJ_per_mol": 17.2}, "the_broken_bond_in_PBE0-D3(BJ)": {"ligand": "NMe3", "distances_Å": {"Co–N": 2.076}, "bond_order": 0.29, "relaxed_force_constant_N_per_m": 115, "ligand's_intrinsic_charge_e": 0.14, "ligand's_Bader_charge_e": 0.15, "electronic_energy_to_part_the_unrelaxed_fragments_kJ_per_mol": 158, "their_relaxation_afterwards_kJ_per_mol": {"the rest": -21, "the ligand": -4}}, "ceilings_on_the_rate": {"method": "A rough ceiling, as no path was searched: the equilibrium constant, times the rate at which the two products would rejoin if every collision of hard spheres 5 Å across did so, and at most kT/h. A barrier to rejoining, a change of spin or the need to line up makes the real rate lower, perhaps by powers of ten. It's the forward rate alone, in the high-pressure limit, so a small molecule at a reactor's pressure can be far slower, and a surface far faster. The rates aren't checked against measurements, and an error of 10 kJ/mol changes one 8-fold at 300 °C. The methods share their entropies, whose error can be tenfold too, and isn't in the spread.", "200 °C": {"log10_of_the_rate_per_s": {"ωB97M-V": 3.8, "PBE0-D3(BJ)": 3.8, "r²SCAN-D4": 3.5, "ωB97M(2)": 3.1, "CCSD(T)": 1.7}, "spread_across_methods_in_powers_of_ten": 2.1, "in_ωB97M-V": {"set_by": "the products' parting", "ΔH_kJ_per_mol": 119, "log10_of_the_prefactor_of_exp(−ΔH/RT)_per_s": 16.9}}, "300 °C": {"log10_of_the_rate_per_s": {"ωB97M-V": 6.1, "PBE0-D3(BJ)": 6.1, "r²SCAN-D4": 5.9, "ωB97M(2)": 5.5, "CCSD(T)": 4.4}, "spread_across_methods_in_powers_of_ten": 1.7, "in_ωB97M-V": {"set_by": "the products' parting", "ΔH_kJ_per_mol": 118, "log10_of_the_prefactor_of_exp(−ΔH/RT)_per_s": 16.9}}, "400 °C": {"log10_of_the_rate_per_s": {"ωB97M-V": 7.7, "PBE0-D3(BJ)": 7.7, "r²SCAN-D4": 7.5, "ωB97M(2)": 7.2, "CCSD(T)": 6.3}, "spread_across_methods_in_powers_of_ten": 1.5, "in_ωB97M-V": {"set_by": "the products' parting", "ΔH_kJ_per_mol": 117, "log10_of_the_prefactor_of_exp(−ΔH/RT)_per_s": 16.8}}}, "species": [{"species": "CoCl2(NMe3)", "name": "dichloro(trimethylamine)cobalt", "formula": "C3H9Cl2CoN", "spin": "quartet", "⟨S²⟩_in_ωB97M-V": 3.759, "spins_tried": ["doublet", "quartet"], "electronic_energies_of_other_low_spins_over_this_one_kJ_per_mol": {"broken-symmetry doublet (a mixture of spins, with ⟨S²⟩ = 1.32 in ωB97M-V)": {"ωB97M-V": 81.9, "PBE0-D3(BJ)": 80.1, "r²SCAN-D4": 54.8, "ωB97M(2)": 64.6}}, "starts_relaxed": {"by the learned potential": 46, "by DFT, until clearly higher": 4}, "in_PBE0-D3(BJ)": {"bonds_to_the_centre": [{"ligand": "Cl", "count": 1, "distances_Å": {"Co–Cl": 2.16}, "bond_order": 0.54, "relaxed_force_constant_N_per_m": 193, "ligand's_intrinsic_charge_e": -0.66}, {"ligand": "Cl", "count": 1, "distances_Å": {"Co–Cl": 2.141}, "bond_order": 0.59, "relaxed_force_constant_N_per_m": 197, "ligand's_intrinsic_charge_e": -0.65}, {"ligand": "NMe3", "count": 1, "distances_Å": {"Co–N": 2.076}, "bond_order": 0.29, "relaxed_force_constant_N_per_m": 115, "ligand's_intrinsic_charge_e": 0.14}], "angles_degrees": {"Cl–Co–Cl": [145], "Cl–Co–N": [103, 112]}, "centre's_charge_e": {"intrinsic": 1.17, "Bader": 1.16}, "centre's_intrinsic_spin_population": 2.69, "dipole_moment_D": 6.36, "highest_filled_level_eV": -7.48, "orbital_gap_eV": 5.06, "zero_point_energy_kJ_per_mol": 330.1, "entropy_at_298_K_J_per_mol_K": 437, "strongest_harmonic_infrared_bands_[cm⁻¹,km/mol]": [[441, 97], [1041, 36], [1503, 37], [1511, 43], [3028, 106]], "atoms_Å": "Co 0.000 0.000 0.000; Cl 1.851 1.083 -0.263; Cl -1.514 -0.579 1.399; C -0.514 0.408 -2.817; N -0.395 -0.733 -1.902; C 0.734 -1.578 -2.310; C -1.635 -1.517 -1.920; H 0.402 0.995 -2.785; H -1.350 1.037 -2.511; H -0.691 0.058 -3.840; H 0.575 -1.962 -3.324; H 1.652 -0.995 -2.279; H 0.824 -2.421 -1.625; H -1.827 -1.897 -2.930; H -2.468 -0.893 -1.601; H -1.552 -2.352 -1.227"}}, {"species": "CoCl2", "name": "cobalt dichloride", "formula": "Cl2Co", "spin": "quartet", "⟨S²⟩_in_ωB97M-V": 3.762, "spins_tried": ["doublet", "quartet"], "starts_relaxed": {"by the learned potential": 14, "by DFT, until clearly higher": 7}, "in_PBE0-D3(BJ)": {"bonds_to_the_centre": [{"ligand": "Cl", "count": 2, "distances_Å": {"Co–Cl": 2.078}, "bond_order": 0.7, "relaxed_force_constant_N_per_m": 259, "ligand's_intrinsic_charge_e": -0.57}], "angles_degrees": {"Cl–Co–Cl": [180]}, "centre's_charge_e": {"intrinsic": 1.14, "Bader": 1.13}, "centre's_intrinsic_spin_population": 2.72, "dipole_moment_D": 0.0, "highest_filled_level_eV": -8.91, "orbital_gap_eV": 5.1, "zero_point_energy_kJ_per_mol": 6.2, "entropy_at_298_K_J_per_mol_K": 286, "strongest_harmonic_infrared_bands_[cm⁻¹,km/mol]": [[517, 136]], "atoms_Å": "Co 0.000 0.000 0.000; Cl 1.914 -0.269 0.765; Cl -1.914 0.269 -0.765"}}, {"species": "NMe3", "name": "trimethylamine", "formula": "C3H9N", "smiles": "CN(C)C", "spin": "singlet"}], "run_times": ["search over shapes, conformers and spins, with the learned potential OrbMol-v2, 3 runs (3 to 16 atoms): 10 to 93 s each on 4 vCPUs (AMD EPYC).", "PBE0-D3(BJ) relaxations and vibrations, in the DFT code (16 atoms): 1,473 s on 8 vCPUs (AMD EPYC).", "single points in four functionals, with PBE0's charges and bond orders, in the DFT code, 2 runs (16 atoms): 416 to 540 s each on 8 vCPUs (AMD EPYC).", "PBE0-D3(BJ) relaxations and vibrations, in the DFT code, 2 runs (3 to 13 atoms): 19 to 777 s each on 4 vCPUs (AMD EPYC).", "single points in four functionals, with PBE0's charges and bond orders, in the DFT code, 2 runs (3 to 13 atoms): 40 to 56 s each on 4 vCPUs (AMD EPYC).", "CCSD(T) in a triple-zeta basis, and MP2 in a quadruple-zeta one, in the DFT code, in which at least one calculation stopped for want of memory (16 atoms): 634 s on 16 vCPUs (AMD EPYC).", "CCSD(T) in a triple-zeta basis, and MP2 in a quadruple-zeta one, in the DFT code (16 atoms): 5,730 s on 32 vCPUs (AMD EPYC).", "CCSD(T) in a triple-zeta basis, and MP2 in a quadruple-zeta one, in the DFT code (3 atoms): 91 s on 4 vCPUs (AMD EPYC).", "CCSD(T) in a triple-zeta basis, and MP2 in a quadruple-zeta one, in the DFT code (13 atoms): 22 s on 8 vCPUs (AMD EPYC).", "PBE0-D3(BJ) single points of the two unrelaxed fragments, in the DFT code (3 atoms): 21 s on 4 vCPUs (AMD EPYC)."]}